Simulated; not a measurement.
{"formula": "LaYAg2", "space_group": "P4/mmm", "property": "optical response and colour of a metal", "method": {"name": "r²SCAN", "program": "dft", "known_error": "In our tests on 21 metals, its reflectance near 633 nm missed the measured one by 4 percentage points in the median, but by 19 to 28 in copper, TiN and AuAl₂, and in an earlier test by 38 in VN."}, "notes": ["The spectrum is that of independent particles, without local fields or spin–orbit coupling. The free electrons' damping isn't calculated, but taken as 0.1 eV. The transitions between bands are smeared by 0.1 eV, and their lifetimes, which would smooth peaks and dips, are left out.", "A reflectance is a flat surface's at normal incidence, and the colour is that of its mirror reflection in daylight. They and ε are means over polarisations. The film is free-standing and has that mean ε, and the sunlight is AM1.5G. The sphere is far smaller than the wavelength, and a value for a range is a mean over photon energy. The dip is the lowest clear local minimum from 390 to 750 nm, and its place is only rough.", "r²SCAN puts the filled d bands of Ag too high, so any transitions from them begin too low, in a true metal by some tenths of an eV. r²SCAN misplaces the f levels of La, so the transitions from or to them are unreliable.", "The lowest plasmon is taken as the first energy at which ε₁ rises through zero with an ε₂ under 2, or under 5 if that zero is sharp. The strongest peak of energy loss can lie far higher. Over 8 eV ε₁ often grazes zero, so the plasmon can be many eV wide, and another zero could have counted. Its energy hasn't been tested against measurement."], "caution": "The crystal's structure or ground state is in some doubt; see the notes after the results.", "values": {"unscreened_plasma_energy_of_free_electrons_eV": 4.54, "least_unscreened_plasma_energy_over_polarisations_eV": 4.35, "polarisation_of_plasmon_and_onset": "along c", "lowest_plasmon_eV": 11.14, "interband_onset_eV": null, "reflectance_percent": {"450 nm": 49, "550 nm": 45, "633 nm": 54, "650 nm": 55}, "permittivity_at_633_nm": {"ε1": -4.4, "ε2": 10}, "dip_in_reflectance": {"wavelength_nm": 510, "reflectance_percent": 38}, "interband_ε2": {"0.5 eV": 49, "0.75 eV": 35, "1 eV": 27, "1.25 eV": 19, "1.5 eV": 15, "2 eV": 9.6, "3 eV": 7.2, "5 eV": 5.4}, "plasmonic_quality_−ε1/ε2_at_633_nm": 0.44, "colour_CIELAB": {"L*": 74, "a*": 9, "b*": 0, "C*": 9}, "sunlight_absorbed_by_an_opaque_piece_percent": 41, "daylight_through_a_10_nm_film_percent": 43, "width_of_hyperbolic_range_eV": 0.0, "absorption_of_a_small_sphere_in_water_um2_per_um3": {"400 to 700 nm": 28, "700 to 1350 nm": 7.2}, "mean_interband_ε2_from_800_to_2500_nm": 27}, "structure": {"cell": {"a": 5.282, "c": 3.694}, "sites": [["La", "1a", 0, 0, 0], ["Y", "1c", 0.5, 0.5, 0], ["Ag", "2e", 0, 0.5, 0.5]], "relaxed_in": "r²SCAN", "starting_structure": "a calculated one from the Alexandria database"}, "ground_state": {"method": "r²SCAN", "program": "dft", "energy_above_hull_meV_per_atom": 22, "magnetic_order": "none"}, "notes_on_the_results": {"notes": ["The free electrons' plasma energy is 4.54 eV (4.4 across c and 4.9 along c). The plasmon is given for light polarised along c, where the crystal conducts best. That polarisation's ε₁ first rises through zero at 2.39 eV, but with an ε₂ of 8.1 that is too damped to count as a plasmon. The lowest zero that is sharp, or has little loss, is the plasmon at 11.14 eV.", "Up to 8 eV, the mean ε₂ of the transitions between bands has local peaks of 11 at 2.6 eV and 6.9 at 6.0 eV. For light polarised along c, the ε₂ of the transitions between bands is already over 1 at 0.3 eV, the lowest energy that is looked at, so no onset is given. A clear window, in which it stays under 1 just above the plasmon, is looked for only where the plasmon lies under 5 eV.", "Between 0.5 and 5 eV, a small sphere of it in water absorbs with its most prominent peak at 4.52 eV, where its cross-section for each volume is 69 μm² per μm³ and ε is −0.47 + 5.0i for the polarisation that absorbs most. The sphere's plasmon needs ε₁ near −3.5 and a small ε₂.", "From 3.73 eV to 3.91 eV, ε₁ is negative for one polarisation and positive for another, and that is the widest of several such stretches. But to count as hyperbolic it has to be larger in size than ε₂ in both, and no such range is 0.05 eV wide. Within that stretch it comes nearest at 3.86 eV, where ε is −0.21 + 5.9i across c and 0.22 + 6.1i along c.", "The remaining notes are on the crystal's structure and ground state.", "Another structure of this formula, one from Alexandria in space group P4/mmm too but with its atoms arranged differently, lies 15 meV per atom below the crystal."]}, "run_times": {"this_property": ["r²SCAN single point with independent-particle optics (4 atoms, 512 k-points, 79 bands, k·p interpolation between the k-points): 51 s on 4 vCPUs (Intel Xeon)."]}}